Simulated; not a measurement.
{"formula": "ZnInAlTe2Se2", "space_group": "P1", "property": "relaxed structure and formation energy", "method": {"name": "r²SCAN+rVV10", "program": "dft", "known_error": "On compounds with a large volume per atom in our tests, it missed measured formation enthalpies by 0.06 eV per atom and volumes by 1.7% on average. Its competing phases and elements may have used any of our builds. Put on one zero, their energies agreed within 0.13 meV per atom in nine of ten, but about one magnetic run in fifty ended in another state."}, "notes": ["A learned potential took the relaxation's first steps, and DFT finished it. No distortion of lower symmetry was looked for, except any that an order of spins or orbitals brings, so the crystal may be unstable against one.", "The values with spin–orbit coupling rest on a further run, with no atom moved. All the others leave it out.", "The hull is built from a list of measured and predicted phases of these elements, in the same method. Most of those were relaxed by a learned potential and then loosely by DFT, which in a few left the potential's cell as it was.", "A label such as Te1 counts that element's sites, in the structure's order.", "Our list of phases has no other structure of this formula, so none was compared.", "The gap in r²SCAN+rVV10 is typically 20 to 30% too narrow, by our tests.", "With spin–orbit coupling a gap in r²SCAN+rVV10 is usually too narrow, so it needn't be nearer the real one than the gap without."], "values": {"formation_energy_eV_per_atom": -0.672, "energy_above_hull_meV_per_atom": 53, "cohesive_energy_eV_per_atom": 3.31, "band_gap_eV": 1.72, "gap_is_direct": true, "least_direct_gap_eV": 1.72, "density_g_per_cm3": 5.17, "volume_Å3_per_atom": 28.48, "magnetic_order": "none", "formation_energy_with_spin_orbit_eV_per_atom": -0.667, "band_gap_with_spin_orbit_eV": 1.59, "least_direct_gap_with_spin_orbit_eV": 1.59, "dimensions_of_bonding": 3, "is_polar": true, "nearest_neighbours_Å": {"Al–Se": 2.41, "Zn–Se": 2.48, "In–Se": 2.62, "Al–Te": 2.63}, "neighbours": {"Zn": "2 Se at 2.48 Å and 2 Te at 2.65 Å [ZnSe₂Te₂ tetrahedron]", "In": "2 Se at 2.62 Å and 2 Te at 2.78 Å [InSe₂Te₂ tetrahedron, angles 103 to 113°]", "Al": "2 Se at 2.41 Å and 2 Te at 2.63 Å [AlSe₂Te₂ tetrahedron, angles 107 to 113°]", "Te1 and Te2": "1 Al at 2.63 Å, 1 Zn at 2.65 Å and 1 In at 2.78 Å", "Se1 and Se2": "1 Al at 2.41 Å, 1 Zn at 2.48 Å and 1 In at 2.62 Å"}, "shortest_distances_of_other_pairs_Å": {"Zn–Al": 3.94}, "lowest_mixture_of_other_formulas": [{"formula": "ZnAl2Se4", "space_group": "I-4", "share_of_atoms": 0.5, "formation_energy_eV_per_atom": -0.976, "structure_is_from": "the Materials Project"}, {"formula": "ZnIn2Te4", "space_group": "I-4", "share_of_atoms": 0.5, "formation_energy_eV_per_atom": -0.473, "structure_is_from": "the Materials Project"}], "energy_above_that_mixture_meV_per_atom": 53}, "structure": {"cell": {"a": 5.735, "b": 5.843, "c": 7.154, "alpha": 112.98, "beta": 113.24, "gamma": 90.08}, "sites": [["Zn", "1a", 0, 0, 0], ["In", "1a", 0.2698, 0.7639, 0.4976], ["Al", "1a", 0.4985, 0.5338, 0.9952], ["Te", "1a", 0.0924, 0.167, 0.7368], ["Te", "1a", 0.8464, 0.37, 0.2586], ["Se", "1a", 0.3969, 0.8993, 0.2369], ["Se", "1a", 0.6493, 0.6235, 0.7569]], "relaxed_in": "r²SCAN+rVV10", "before_relaxation": {"source": "a calculated one from the Open Quantum Materials Database", "space_group": "P1", "cell": {"a": 5.836, "b": 5.892, "c": 7.246, "alpha": 112.82, "beta": 113.34, "gamma": 90.05}, "sites": [["Zn", "1a", 0, 0, 0], ["In", "1a", 0.2662, 0.766, 0.4993], ["Al", "1a", 0.4992, 0.5373, 0.999], ["Te", "1a", 0.0921, 0.1733, 0.7388], ["Te", "1a", 0.8444, 0.3695, 0.26], ["Se", "1a", 0.3986, 0.9038, 0.2407], ["Se", "1a", 0.6479, 0.6231, 0.7583]]}}, "notes_on_the_results": {"notes": ["Through its 2 Te and 2 Se, Zn shares corners with 4 In and 4 Al. Through its 2 Te and 2 Se, In shares corners with 4 Zn and 4 Al. Through its 2 Te and 2 Se, Al shares corners with 4 Zn and 4 In.", "The formation energy is relative to hcp Zn, fcc In, fcc Al, trigonal Te and trigonal Se.", "No moments survive from a start with parallel spins.", "The band gap is direct, at Γ."]}, "run_times": {"relaxation_and_ground_state": ["The learned potential PET-MAD, first guess at the structure, which DFT may not use (7 atoms): 13 s on 4 vCPUs (AMD EPYC).", "r²SCAN+rVV10 single point, 2 runs (7 atoms): 11 s (36 k-points) and 26 s (48 k-points, spin-polarised) on 4 vCPUs (AMD EPYC).", "r²SCAN+rVV10 single point (7 atoms, 245 k-points): 15 s on 16 vCPUs (AMD EPYC).", "r²SCAN+rVV10 relaxation (7 atoms, 48 k-points, 6 steps): 10 s on 16 vCPUs (AMD EPYC).", "r²SCAN+rVV10 single point with band energies (7 atoms, 4×4×4 k-mesh, bands at 196 k-points): 14 s on 16 vCPUs (AMD EPYC).", "r²SCAN+rVV10 single point with band energies (7 atoms, 4×4×4 k-mesh, bands at 7 k-points): 14 s on 4 vCPUs (AMD EPYC).", "r²SCAN+rVV10+SOC single point with band energies, 2 runs (7 atoms, 36 k-points): 13 s (bands at 11 k-points) and 15 s (with a search for the band edges over many further k-points) on 16 vCPUs (AMD EPYC).", "Together these used 22 vCPU-minutes."]}}